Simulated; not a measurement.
{"formula": "C2H6Ag2N12", "space_group": "C2/c", "property": "effective masses", "method": {"name": "r²SCAN+rVV10 without spin–orbit coupling or phonons, as the bare bands' conductivity masses, averaged over each edge's carriers at 300 K", "program": "The DFT code and BoltzTraP2 26.3.1"}, "notes": ["The layers lie in the bc plane.", "A carrier's mass is the harmonic mean over directions.", "The distance to the next band is the least at one k-point, among the states within 0.1 eV of the edge.", "A density-of-states mass gives the effective density of states at 300 K, and can lie under the conductivity mass where a band isn't parabolic.", "Values are capped at 50 mₑ. A heavier mass is only rough, and the interpolation's noise can make it far too light.", "Coordinates of k are in the reciprocal axes of the conventional cell."], "caution": "Some of these results are doubtful; see the notes after them.", "structure": {"cell": {"a": 18.107, "b": 3.418, "c": 14.338, "beta": 91.15}, "sites": [["Ag", "8f", 0.1671, 0.0783, 0.3429], ["C", "8f", 0.1783, 0.4224, 0.5662], ["N", "8f", 0.0555, 0.1443, 0.8781], ["N", "8f", 0.0904, 0.4069, 0.1516], ["N", "8f", 0.1047, 0.4598, 0.567], ["N", "8f", 0.1534, 0.3577, 0.1991], ["N", "8f", 0.2097, 0.4609, 0.1471], ["N", "8f", 0.2166, 0.3003, 0.4899], ["H", "8f", 0.0139, 0.0561, 0.3804], ["H", "8f", 0.0376, 0.3469, 0.831], ["H", "8f", 0.0581, 0.28, 0.9414]], "relaxed_in": "r²SCAN+rVV10", "starting_structure": "a measured one from the Crystallography Open Database"}, "values": {"electron_mass_mₑ": 14, "electron_masses_by_direction_mₑ": {"along b": 7.8, "along c": 12, "along a": "over 50"}, "electron_mass_within_layers_mₑ": 9.6, "electron_density_of_states_mass_mₑ": 13, "effective_density_of_conduction_states_at_300_K_per_cm3": 1.1e+21, "conduction_bottom_at": "near k = (1, 0.44, 0)", "distance_to_the_next_conduction_band_eV": 0.0, "hole_mass_mₑ": 1.9, "hole_masses_by_direction_mₑ": {"at 20° from c": 1.3, "at 20° from the normal to the bc plane": 2.1, "along b": 3.1}, "hole_mass_within_layers_mₑ": 1.9, "hole_density_of_states_mass_mₑ": 1.9, "effective_density_of_valence_states_at_300_K_per_cm3": 6.5e+19, "valence_top_at": "zone-boundary point k = (1, 0, 0)", "distance_to_the_next_valence_band_eV": 0.09}, "ground_state": {"method": "r²SCAN+rVV10", "program": "dft", "energy_above_hull_meV_per_atom": 296, "magnetic_order": "none"}, "notes_on_the_results": {"notes": ["Electrons, whose edge lies at a point near k = (1, 0.44, 0): 7.75 mₑ along b, 12.5 along c and 980 along a, with a harmonic mean of 14.3. Within the layers the mass runs from 7.75 mₑ along b to 12.5 along c, with a harmonic mean of 9.57. Their density-of-states mass, with all bands and valleys, is 12.5 mₑ. At the edge's own wavevector, the next band lies 0.03 eV higher. Among the states within 0.1 eV of the edge, that vertical distance falls to zero.", "HSE06 puts the conduction bottom at zone-boundary point k = (0.5, 0.5, 0), so the electrons' masses may differ from these.", "The gap of these bands, 0.79 eV, is well under HSE06's with spin–orbit coupling, 1.71, so their edges may be other states than the real ones, or have other shapes.", "A check of the slopes at some points suggests that the interpolation makes the electrons about 8% too heavy.", "The remaining notes are on the crystal's structure and ground state.", "Its volume ends 8% smaller than in the measured structure from which it began. The calculation leaves out thermal and zero-point expansion.", "At its size, the gap in r²SCAN+rVV10 is typically 20 to 40% too narrow, by our tests, and can be under half the real one."], "on_the_method": {"known_error": "We have no test on bands as narrow as its electrons', whose masses depend strongly on the functional, and whose real carriers often hop as small polarons."}}, "run_times": {"this_property": ["r²SCAN+rVV10 single point with band energies, 7 runs (44 atoms, 81 k-points): from 12 s (bands at 1 k-point) to 43 s (bands at 320 k-points) on 16 vCPUs (AMD EPYC), summing to 3.4 min.", "BoltzTraP2, band interpolation and Boltzmann transport (44 atoms, 4 bands, 448 irreducible k-points): 22 s on 4 vCPUs (AMD EPYC).", "Together these used 55 vCPU-minutes."]}}